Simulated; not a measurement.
{"step": "Ru(PhEt)(chd)* → Ru(cyclo[CH2CHCHCHCHCH])(PhEt)* + H*", "abbreviations": {"PhEt": "ethylbenzene, C8H10", "chd": "1,3-cyclohexadiene, C6H8"}, "face": "Ru(0001)", "about": "Part of a network of reactions for the thermal atomic layer deposition of Ru on itself. The slab was cut from the crystal at rev-vdW-DF2's lattice (a = 2.711, c = 4.276 Å), and is 6.4 Å thick, with its lowest 50% of atoms held. In rev-vdW-DF2's tests of this slab with Cl, CO and an adatom, a finer k-mesh than the energies' moved an energy of adsorption by up to 0.01 eV (0.5%), a wider cell (where the site was the same) by 0.01 eV (0.6%), and more held layers by 0.07 eV (3.3%), where the percentages are of those energies' mean size.", "method": "Plane-wave PAW DFT in our DFT code. rev-vdW-DF2 made the structures and vibrations, from starts that learned potentials proposed, and r²SCAN+rVV10, optB88-vdW and RPBE are single points on those structures. optB88-vdW is close kin to rev-vdW-DF2, so their agreement shows little, and RPBE has no dispersion, so it binds large fragments too weakly. A star marks what is adsorbed. Each fragment is alone in its cell on a clean face, where a film that grows is crowded and rough. Energies are electronic, with no zero-point energy unless they say so. The slab is Ru100, with its lowest 50 atoms held, in a cell of 1.59 nm² by 27.5 Å, with a dipole correction. Its k-mesh is 2×2 shifted for structures and 3×3 shifted for energies, which are extrapolated from a Gaussian smearing of 0.2 eV. Each energy had a search for lower electronic states. rev-vdW-DF2's also tested for a magnet, and the other methods have spin only where it found one. Wavenumbers are with the slab held still, so by the reduced mass the stretch of a bond to one of its atoms is too low, by up to about half where that atom is much the lighter. Reactants and products are each at their lowest found, and apart, from runs that aren't among those timed here. For a metal complex that any cycle doses, a whole silane, H2, O2, O3 and N2O, that is only among the forms in which it lands from the gas. Free molecules and solids were relaxed in rev-vdW-DF2 too, in cells and meshes of their own, and each method has one cutoff for them and the slab. Atoms count as bonded within 1.22 times the sum of their covalent radii plus 0.1 Å, and hollows of different stacking aren't told apart.", "search": "The learned potential PET-MAD began 18 scans and 40 guesses with the bonds half made, and refined the lowest, which it also tried at 24 other places. Another learned potential climbed from 32 copies of the lowest tops. DFT tried 4 of the lowest paths, and a lower one may exist. Moves between sites and conformers are taken to be faster than the step. One calculator jumped between all these structures, which is the likely cause of any warning on its trajectory's energy.", "known_errors": ["Against 15 barriers of small molecules on Ru, Rh, Ir and NiAl, derived from measurements (three are those of functionals that match molecular beams, one of them RPBE), the mean absolute error was 0.41 eV (46% of the mean size) in rev-vdW-DF2, 0.50 (55%) in r²SCAN+rVV10, 0.35 (39%) in optB88-vdW and 0.16 (18%) in RPBE. On average rev-vdW-DF2 put the 7 from the gas 0.56 eV (77%) too low, the 5 splittings on the surface 0.29 eV (31%) too low and the 3 recombinations 0.28 eV (22%) too high. In rev-vdW-DF2, 29 differences between them of over 0.2 eV (0.87 on average) were 58% off, and 86% had the right sign. So rev-vdW-DF2 missed our pass mark (0.2 eV and 25%, with differences under 50% off and 85% right in sign). RPBE met it. Trends between faces are barely tested. No measured case had a halogen, a precursor or a large ligand, or was on Mo or a silicide.", "In all 26 whole reactions that were checked against tabulated enthalpies (of metal halides, carbonyls and RuO₄), all four methods put the way from the gaseous precursor to the film too far uphill, by a mean 1.6 to 1.9 eV a molecule (47% to 57% of the mean size). Their spread doesn't show this error, and how it's shared among the steps is unknown.", "A random 162 steps were searched again on PET-MAD alone, about three times as hard and from another seed. In rev-vdW-DF2 its top was over 0.1 eV lower (about 14% of a typical barrier) in 24, and that much higher in 11. Only 10 of the lower ones were converged saddles that lead to the products, and those were at most 0.5 eV lower.", "As a test of the program alone, VASP made r²SCAN+rVV10 single points on the same structures for 1099 steps of smaller fragments without spin. Its barriers differed from our DFT code's by a mean 0.004 eV (0.6% of their mean size), and by at most 0.03."], "outcome": "The top is a saddle that was converged on DFT's forces, with a negative curvature along its mode. DFT relaxations from its two sides gave the structures before and after it. Those could stop at 0.05 eV/Å, so either may be a shelf and no true minimum.", "top_above_the_reactants_eV": {"r²SCAN+rVV10": 1.34, "optB88-vdW": 1.04, "RPBE": 0.51}, "top_above_the_free_molecule_eV": {"r²SCAN+rVV10": -1.05, "optB88-vdW": -0.81, "RPBE": 0.9, "signs": "differ, but only by RPBE's"}, "reaction_energy_eV": {"rev-vdW-DF2": -2.2, "r²SCAN+rVV10": -2.5, "optB88-vdW": -1.96, "RPBE": -0.87, "range": "1.63 eV, 87% of their mean size (0.54 eV without RPBE)", "signs": "agree"}, "rates": {"about": "By transition-state theory, at kT/h over the highest in free energy of the top and the two sides, with no tunnelling, diffusion or count of equivalent paths. Where two fragments meet, a constant is per site, and is to be multiplied by both coverages. The adsorbate's atoms vibrate harmonically on a rigid slab, with imaginary modes and those under 50 cm⁻¹ raised to that, which understates the entropy of what is loosely bound.", "°C": [200, 300, 400], "forward": {"rev-vdW-DF2_zero_point_change_to_the_top_eV": -0.1, "rev-vdW-DF2_prefactor_over_the_top_at_300_°C_per_s": "1.7e+13", "log10_rate_constant_per_s": {"rev-vdW-DF2": [1.7, 3.7, 5.2], "r²SCAN+rVV10": [0.0, 2.3, 4.0], "optB88-vdW": [3.2, 5.0, 6.3], "RPBE": [8.8, 9.6, 10.2], "range": [8.8, 7.3, 6.2], "range_without_RPBE": [3.2, 2.7, 2.3]}}, "backward": {"rev-vdW-DF2_zero_point_change_to_the_top_eV": 0.16, "rev-vdW-DF2_prefactor_over_the_top_at_300_°C_per_s": "1.8e+14", "log10_rate_constant_per_s": {"rev-vdW-DF2": [-23.5, -16.9, -12.3], "r²SCAN+rVV10": [-28.4, -20.9, -15.7], "optB88-vdW": [-19.4, -13.5, -9.4], "RPBE": [-2.2, 0.7, 2.7], "range": [26.2, 21.6, 18.4], "range_without_RPBE": [9.0, 7.4, 6.3]}}, "from_the_gas": {"about": "Of an ideal gas that is trapped at every collision, and then either leaves or takes this step, on 15 sites a nm².", "collisions_per_site_and_s_at_10_Pa": [4800.0, 4300.0, 4000.0], "log10_chance_per_collision": {"rev-vdW-DF2": [0.0, 0.0, 0.0], "r²SCAN+rVV10": [0.0, 0.0, 0.0], "optB88-vdW": [0.0, 0.0, 0.0], "RPBE": [-13.3, -11.8, -10.7], "range": [13.3, 11.8, 10.7], "range_without_RPBE": [0.0, 0.0, 0.0]}}}, "in_rev-vdW-DF2": {"apart": {"Ru(PhEt)(chd)*": "C to 1 Ru (×4)", "Ru(cyclo[CH2CHCHCHCHCH])(PhEt)*": "Ru to 4 Ru; H to 1 Ru (×2); C to 1 Ru (×7); C to 2 Ru", "H*": "H to 3 Ru"}, "along_the_path": {"before": {"eV_against_the_top_on_the_structures_mesh": -0.26, "parting_C26–H27_Å": 1.11, "bonded": "H to 1 Ru"}, "top": {"eV_against_the_top_on_the_structures_mesh": 0.0, "parting_C26–H27_Å": 1.53, "bonded": "C to 1 Ru; H to 1 Ru"}, "after": {"eV_against_the_top_on_the_structures_mesh": -0.59, "parting_C26–H27_Å": 3.04, "bonded": "H to 3 Ru"}}, "at_the_top": {"bonds_to_the_slab_Å": {"C26–Ru(s)": [2.4], "H27–Ru(s)": [1.82]}, "own_bonds_Å": {"C2–C6": 1.53, "Ru1–C9": 2.26, "C6–C9": 1.51, "Ru1–C10": 2.22, "C9–C10": 1.43, "Ru1–C12": 2.22, "C10–C12": 1.42, "Ru1–C14": 2.22, "C12–C14": 1.42, "Ru1–C16": 2.24, "C14–C16": 1.43, "Ru1–C18": 2.25, "C9–C18": 1.43, "C16–C18": 1.41, "Ru1–C20": 2.15, "Ru1–C22": 2.17, "C20–C22": 1.43, "Ru1–C24": 2.18, "C22–C24": 1.43, "C24–C26": 1.45, "C26–C29": 1.52, "Ru1–C32": 2.21, "C20–C32": 1.43, "C29–C32": 1.51}, "bader_charge_e": 0.19, "bader_charges_e": {"Ru1": 0.65, "C2": 0.03, "C6": 0.05, "C9": -0.06, "C10": -0.08, "C12": -0.07, "C14": -0.08, "C16": -0.08, "C18": -0.09, "C20": -0.1, "C22": -0.09, "C24": -0.11, "C26": -0.11, "C29": 0.07, "C32": -0.1}, "work_function_eV": {"clean": 5.29, "with_it": 3.71}, "d_band_centre_of_the_bonded_atoms_when_clean_eV": -1.46, "largest_move_of_a_slab_atom_Å": 0.06, "wavenumbers_cm-1": "819i 26 30 36 48 51 66 88 102 132 133 169 208 228 250 294 309 336 354 358 398 401 415 465 490 524 537 556 584 607 628 641 746 757 788 807 817 847 856 870 879 892 902 919 934 940 963 975 980 992 995 1015 1051 1058 1064 1070 1088 1109 1128 1134 1174 1182 1243 1250 1266 1275 1317 1325 1334 1363 1373 1385 1393 1402 1410 1422 1433 1440 1441 1450 1473 1503 2518 2849 2861 2921 2941 2942 2957 3004 3008 3010 3051 3075 3083 3088 3091 3097 3103", "structure_Å": "Ru1 0.00 0.00 4.70; C2 -1.65 3.57 4.17; H3 -2.07 4.33 3.50; H4 -1.76 3.92 5.20; H5 -2.26 2.66 4.05; C6 -0.19 3.31 3.80; H7 0.40 4.23 3.93; H8 -0.13 3.08 2.71; C9 0.50 2.20 4.54; C10 0.19 1.86 5.90; H11 -0.60 2.41 6.42; C12 0.89 0.82 6.57; H13 0.63 0.56 7.59; C14 1.88 0.07 5.88; H15 2.36 -0.78 6.37; C16 2.20 0.38 4.53; H17 2.93 -0.20 3.97; C18 1.52 1.44 3.88; H19 1.73 1.65 2.83; C20 -1.52 -1.44 5.23; H21 -1.85 -1.54 6.26; C22 -2.09 -0.45 4.37; H23 -2.90 0.20 4.70; C24 -1.46 -0.25 3.10; H25 -1.72 0.64 2.52; C26 -0.69 -1.29 2.44; H27 -1.57 -1.84 1.30; H28 0.26 -0.89 1.96; C29 -0.46 -2.57 3.23; H30 0.50 -3.03 2.92; H31 -1.25 -3.32 3.02; C32 -0.42 -2.17 4.68; H33 0.16 -2.80 5.36; Ru(s) -0.40 -1.20 0.06"}}, "notes": ["Ru(PhEt)(chd)* is taken as it lands from the gas, with no full bond from its Ru to the slab. A form with one may be much lower, and may be the one in which it lands on another face.", "Whatever has over nine atoms other than H is in a wider cell than the rest. Each energy is taken against its own cell's clean slab.", "In RPBE the reactant lies above the free molecule at this structure, so that method's rates here mean little."], "doubts": ["Some of these results are doubtful; see the notes after them."], "notes_on_the_results": {"doubts": ["Ru(cyclo[CH2CHCHCHCHCH])(PhEt)* has a ring that lies on the slab, and holds its Ru by only one carbon, so it's well on the way to splitting."]}, "run_times": ["a search for a fragment's poses with the learned potential PET-MAD (133 atoms): 677 s on 16 vCPUs (AMD EPYC).", "a search for a step's saddles with the learned potential PET-MAD (133 atoms): 2,397 s on 16 vCPUs (AMD EPYC).", "rev-vdW-DF2 search for a saddle and its ends in our DFT code, with the learned potential PET-MAD choosing the steps, 2 runs (133 atoms): 1,602 to 3,357 s each on 16 vCPUs (AMD EPYC).", "rev-vdW-DF2 relaxation of a slab in our DFT code (100 atoms): 82 s on 16 vCPUs (AMD EPYC).", "rev-vdW-DF2 single point on a slab in our DFT code, with a search for lower electronic states, 3 runs (100 to 133 atoms): 43 to 1,062 s each on 16 vCPUs (AMD EPYC).", "r²SCAN+rVV10 single point on a slab in our DFT code, with a search for lower electronic states, 2 runs (100 to 133 atoms): 330 to 412 s each on 16 vCPUs (AMD EPYC).", "optB88-vdW single point on a slab in our DFT code, with a search for lower electronic states, 2 runs (100 to 133 atoms): 94 to 135 s each on 16 vCPUs (AMD EPYC).", "RPBE single point on a slab in our DFT code, with a search for lower electronic states, 2 runs (100 to 133 atoms): 73 to 102 s each on 16 vCPUs (AMD EPYC).", "searches for saddles and their ends with a learned potential, and not DFT (133 atoms): 23 s on one shared H100.", "rev-vdW-DF2 force constants of an adsorbate by finite differences in our DFT code, 6 runs (133 atoms): 999 to 1,486 s each on 16 vCPUs (AMD EPYC)."]}